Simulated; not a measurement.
{"material": "LaPd₃ on diamond(111)", "family": "contacts to diamond", "design": {"semiconductor": "diamond", "face": "(111)", "contact": "LaPd3", "termination": null}, "name": "LaPd₃ on diamond(111)", "semiconductor": "diamond", "semiconductor_face": "(111)", "contact": "LaPd3", "contact_structure": "relaxed from COD 1523422", "contact_space_group": "Pm-3m", "spin": "none, so any magnetic order is left out", "terminating_element": null, "segregated_element": null, "method": "Periodic cells of alternating semiconductor and contact, each with two interfaces and its own orientation of the contact, which takes the strain. The learned potential PET-MAD chose each cell's endings and arrangement. Our DFT code then relaxed all but the semiconductor's middle in r²SCAN (PAW, 480 eV). A barrier joins r²SCAN's Fermi level to the bulk's HSE06 band edges through the electrostatic potential in that middle, with spin–orbit coupling in the valence edge. It and the interface energy are means of the cell's two interfaces. The interface energy is against the bulk semiconductor and the strained contact, whose strain energy is the learned potential's, at the chemical potentials given, which are in the middle of any range that is left free, and against the pure element for any added atoms. That with no reservoir has each cell at the potentials that favour it least, of those that the two crystals allow. A relaxation has settled once its forces are under 0.12 eV/Å and the next step promises under 0.03 eV, or once they are under 0.35 eV/Å and two steps have gained under 0.03 eV.", "check_against_measurements": {"summary": "This method failed its comparison with measurements on such contacts. Against published hole barriers of 38 contacts on bare or terminated diamond, it was 0.62 eV off (root mean square), and 0.31 eV too high on average. The difference between two contacts or terminations was 0.66 eV off, which ties with the 0.67 eV of predicting none. Compounds and interface energies are unchecked. That comparison came before terminated faces were made to keep their order, and a rerun of most of those cases was no better. The calculated gap is 5.30 eV, against a measured 5.47 (as quoted by Baumann and Nemanich, Journal of Applied Physics 83, 2072, 1998). So these values are this method's, and aren't known to be a real contact's.", "properties": {}}, "notes": ["with one cell, the barrier is that of the arrangement found, and another search could give a different one", "every interface is clean and at 0 K; the search lets the outer 3 to 4 Å of each crystal mix, which for a reactive metal can take up most or all of the contact, as that may be only 11 Å thick", "the search is short and can miss the lowest arrangement, and the barriers have no image lowering or band bending", "the k-mesh is shifted to leave out the zone's centre, so states at a band's very edge aren't sampled; a negative barrier means that the Fermi level lies in the band, and its size is rough", "VASP supplied the band edges' small steps from the k-mesh to the true extrema, and the spin–orbit shift"], "caution": "Some of these results are doubtful; see the notes after them.", "electron_barrier_eV": 3.82, "hole_barrier_eV": 1.48, "hse06_band_gap_eV": 5.3, "interface_energy_J_per_m2": 3.6, "interface_energy_with_no_reservoir_J_per_m2": 4.09, "values_are": "means over the cells", "cells_without_a_result": 0, "barrier_standard_error_eV": 0.14, "barrier_standard_error_is": "from the 0.14 eV by which such a contact's cells usually scatter", "chemical_potentials_against_the_elements_eV": {"C": 0.0, "La": -1.66, "Pd": -0.55}, "cells": [{"contact_face": "(100)", "contact_strains_percent": [3.8, -0.1], "area_angstrom2": 54.9, "formula": "C200La12Pd30", "electron_barrier_eV": 3.82, "hole_barrier_eV": 1.48, "interface_energy_J_per_m2": 3.6, "k_mesh": [6, 2, 1], "largest_force_eV_per_angstrom": 0.157, "relaxation_settled": false, "thickest_mixed_layer_angstrom": 0.0, "contact_atoms": 42, "contact_atoms_over_3.6_angstrom_from_the_semiconductors": 30, "structure_from_the_learned_potential": {"lattice_angstrom": [[0.0, 4.361, 0.0], [-12.589, 0.0, 0.0], [-5.062, 0.452, 35.727]], "species": ["Pd", "Pd", "Pd", "Pd", "Pd", "Pd", "La", "Pd", "Pd", "Pd", "La", "La", "C", "C", "C", "C", "C", "C", "C", "C", "C", "C", "C", "C", "C", "C", "C", "C", "C", "C", "C", "C", "C", "C", "C", "C", "C", "C", "C", "C", "C", "C", "C", "C", "C", "C", "C", "C", "C", "C", "C", "C", "C", "C", "C", "C", "C", "C", "C", "C", "C", "C", "C", "C", "C", "C", "C", "C", "C", "C", "C", "C", "C", "C", "C", "C", "C", "C", "C", "C", "C", "C", "C", "C", "C", "C", "C", "C", "C", "C", "C", "C", "C", "C", "C", "C", "C", "C", "C", "C", "C", "C", "C", "C", "C", "C", "C", "C", "C", "C", "C", "C", "C", "C", "C", "C", "C", "C", "C", "C", "C", "C", "C", "C", "C", "C", "C", "C", "C", "C", "C", "C", "C", "C", "C", "C", "C", "C", "C", "C", "C", "C", "C", "C", "C", "C", "C", "C", "C", "C", "C", "C", "C", "C", "C", "C", "C", "C", "C", "C", "C", "C", "C", "C", "C", "C", "C", "C", "C", "C", "C", "C", "C", "C", "C", "C", "C", "C", "C", "C", "C", "C", "C", "C", "C", "C", "C", "C", "C", "C", "C", "C", "C", "C", "C", "C", "C", "C", "C", "C", "C", "C", "C", "C", "C", "C", "C", "C", "C", "C", "C", "C", "La", "La", "Pd", "Pd", "Pd", "La", "Pd", "Pd", "Pd", "Pd", "Pd", "Pd", "La", "La", "La", "Pd", "Pd", "Pd", "Pd", "Pd", "Pd", "Pd", "Pd", "Pd", "La", "La", "La", "Pd", "Pd", "Pd"], "cartesian_positions_angstrom": [[-10.055, 1.229, -14.83], [-7.958, 3.395, -14.79], [-12.158, 3.398, -14.792], [-5.891, 1.241, -14.762], [-1.635, 1.243, -14.764], [-3.763, 3.484, -14.749], [-10.059, 3.401, -12.726], [-3.76, 1.389, -12.741], [-8.044, 1.202, -12.714], [-12.081, 1.21, -12.725], [-5.903, 3.446, -12.638], [-1.626, 3.449, -12.633], [-8.789, 2.15, -10.559], [-11.344, 2.156, -10.557], [-3.778, 2.166, -10.546], [-7.556, 0.023, -10.548], [-12.575, 0.023, -10.541], [-6.286, 2.181, -10.491], [-5.022, 0.012, -10.479], [-1.268, 2.178, -10.486], [-2.534, 0.007, -10.475], [-10.065, -0.005, -10.46], [-0.004, 2.9, -10.098], [-7.548, 2.903, -10.1], [-10.064, 2.89, -10.091], [-6.288, 0.74, -10.081], [-1.261, 0.734, -10.082], [-5.032, 2.907, -10.073], [-2.522, 2.9, -10.068], [-11.321, 0.72, -10.046], [-8.808, 0.718, -10.045], [-3.778, 0.727, -10.039], [-7.557, 2.912, -8.477], [-10.07, 2.89, -8.476], [-0.002, 2.914, -8.474], [-6.306, 0.728, -8.467], [-1.256, 0.724, -8.467], [-11.334, 0.722, -8.462], [-5.034, 2.908, -8.466], [-2.531, 2.905, -8.46], [-8.808, 0.723, -8.463], [-3.776, 0.735, -8.462], [-11.332, 3.624, -7.971], [-7.557, 1.459, -7.968], [-8.812, 3.628, -7.97], [-6.299, 3.636, -7.975], [-1.265, 3.634, -7.975], [-0.0, 1.455, -7.967], [-5.039, 1.453, -7.972], [-2.519, 1.45, -7.965], [-10.07, 1.446, -7.962], [-3.781, 3.639, -7.968], [-11.325, 3.64, -6.417], [-7.551, 1.46, -6.42], [-6.299, 3.634, -6.424], [-8.808, 3.627, -6.419], [-1.257, 3.63, -6.422], [-10.07, 1.445, -6.415], [-5.04, 1.453, -6.424], [-2.52, 1.46, -6.418], [0.009, 1.45, -6.418], [-3.776, 3.638, -6.425], [-0.002, -0.005, -5.901], [-7.554, 0.003, -5.908], [-11.324, 2.185, -5.907], [-8.812, 2.178, -5.898], [-10.061, 4.355, -5.9], [-6.292, 2.182, -5.904], [-3.784, 2.186, -5.906], [-5.038, 4.36, -5.91], [-2.514, 4.364, -5.909], [-1.254, 2.176, -5.909], [-11.33, 2.18, -4.366], [-7.555, -0.003, -4.365], [-3.779, 2.179, -4.366], [-8.813, 2.174, -4.355], [0.002, 0.001, -4.361], [-6.301, 2.178, -4.365], [-10.073, -0.003, -4.361], [-2.518, 0.0, -4.366], [-5.04, -0.001, -4.37], [-1.258, 2.181, -4.366], [-3.782, 0.725, -3.85], [-5.041, 2.905, -3.853], [-1.258, 0.726, -3.851], [-2.52, 2.905, -3.849], [-11.328, 0.727, -3.851], [0.002, 2.907, -3.852], [-8.814, 0.72, -3.849], [-10.072, 2.907, -3.85], [-6.297, 0.726, -3.852], [-7.555, 2.906, -3.849], [-3.777, 0.727, -2.313], [-5.036, 2.907, -2.313], [-1.259, 0.727, -2.313], [-2.518, 2.907, -2.313], [-11.33, 0.727, -2.313], [0.0, 2.907, -2.313], [-8.812, 0.727, -2.313], [-10.071, 2.907, -2.313], [-6.294, 0.727, -2.313], [-7.553, 2.907, -2.313], [-2.518, 1.454, -1.799], [-3.777, 3.634, -1.799], [0.0, 1.454, -1.799], [-1.259, 3.634, -1.799], [-10.071, 1.454, -1.799], [-11.33, 3.634, -1.799], [-7.553, 1.454, -1.799], [-8.812, 3.634, -1.799], [-5.036, 1.454, -1.799], [-6.294, 3.634, -1.799], [-2.518, 1.454, -0.257], [-3.777, 3.634, -0.257], [0.0, 1.454, -0.257], [-1.259, 3.634, -0.257], [-10.071, 1.454, -0.257], [-11.33, 3.634, -0.257], [-7.553, 1.454, -0.257], [-8.812, 3.634, -0.257], [-5.036, 1.454, -0.257], [-6.294, 3.634, -0.257], [-1.259, 2.18, 0.257], [-2.518, 4.361, 0.257], [-11.33, 2.18, 0.257], [0.0, 4.361, 0.257], [-8.812, 2.18, 0.257], [-10.071, 4.361, 0.257], [-6.294, 2.18, 0.257], [-7.553, 4.361, 0.257], [-3.777, 2.18, 0.257], [-5.036, 4.361, 0.257], [-1.259, 2.18, 1.799], [-2.518, 4.361, 1.799], [-11.33, 2.18, 1.799], [0.0, 4.361, 1.799], [-8.812, 2.18, 1.799], [-10.071, 4.361, 1.799], [-6.294, 2.18, 1.799], [-7.553, 4.361, 1.799], [-3.777, 2.18, 1.799], [-5.036, 4.361, 1.799], [0.0, 2.907, 2.313], [-1.259, 0.727, 2.313], [-10.071, 2.907, 2.313], [-11.33, 0.727, 2.313], [-7.553, 2.907, 2.313], [-8.812, 0.727, 2.313], [-5.036, 2.907, 2.313], [-6.294, 0.727, 2.313], [-2.518, 2.907, 2.313], [-3.777, 0.727, 2.313], [-0.005, 2.903, 3.855], [-1.258, 0.722, 3.851], [-10.079, 2.897, 3.851], [-11.334, 0.723, 3.85], [-7.554, 2.902, 3.849], [-8.815, 0.714, 3.85], [-5.036, 2.899, 3.854], [-6.296, 0.716, 3.849], [-2.519, 2.901, 3.855], [-3.776, 0.724, 3.852], [-7.554, 1.446, 4.354], [-6.295, 3.627, 4.368], [-10.074, 1.443, 4.364], [-3.777, 3.631, 4.364], [-12.59, 1.449, 4.367], [-11.334, 3.629, 4.364], [-2.516, 1.448, 4.37], [-5.039, 1.442, 4.363], [-8.818, 3.621, 4.36], [-1.263, 3.632, 4.369], [-7.558, 1.443, 5.9], [-10.073, 1.441, 5.913], [-2.516, 1.457, 5.919], [-8.815, 3.628, 5.909], [-6.299, 3.629, 5.922], [-12.59, 1.45, 5.917], [-5.042, 1.447, 5.914], [-11.337, 3.628, 5.919], [-3.781, 3.634, 5.921], [-1.262, 3.632, 5.923], [-8.814, 2.167, 6.4], [-6.3, 2.178, 6.409], [-11.331, 2.179, 6.406], [-3.787, 2.174, 6.407], [-10.07, -0.011, 6.409], [-7.565, -0.004, 6.408], [-1.254, 2.176, 6.415], [-2.522, 0.014, 6.419], [-5.036, 4.35, 6.421], [-0.007, 4.353, 6.424], [-8.814, 2.18, 7.978], [-3.778, 2.186, 7.986], [-1.266, 2.19, 7.99], [-10.071, 4.36, 8.012], [-6.302, 2.171, 8.019], [-11.332, 2.171, 8.015], [-7.56, 0.005, 8.01], [-2.521, 0.011, 8.028], [-5.045, 4.36, 8.038], [-12.582, 0.007, 8.043], [-2.523, 2.91, 8.406], [-7.568, 2.901, 8.417], [-6.305, 0.728, 8.428], [-10.062, 2.893, 8.422], [-11.319, 0.731, 8.428], [-5.031, 2.88, 8.488], [-8.816, 0.741, 8.487], [-0.013, 2.885, 8.489], [-1.244, 0.754, 8.495], [-3.799, 0.75, 8.493], [-6.69, 3.822, 10.58], [-10.966, 3.833, 10.582], [-0.508, 1.712, 10.663], [-4.556, 1.71, 10.669], [-8.834, 1.526, 10.679], [-2.532, 3.873, 10.666], [-8.826, 3.787, 12.689], [-6.701, 1.67, 12.706], [-10.946, 1.674, 12.708], [-4.634, 3.874, 12.732], [-0.431, 3.873, 12.734], [-2.528, 1.683, 12.771], [-2.535, 3.866, 14.79], [-10.914, 3.863, 14.763], [-6.742, 3.862, 14.762], [-4.643, 1.686, 14.796], [-0.424, 1.687, 14.797], [-8.827, 1.674, 14.761], [-4.648, 3.862, 16.833], [-0.417, 3.863, 16.834], [-8.827, 3.864, 16.835], [-2.531, 1.685, 16.834], [-10.904, 1.686, 16.836], [-6.745, 1.685, 16.836], [-2.534, 3.863, 18.88], [-10.916, 3.869, 18.91], [-6.741, 3.869, 18.91], [-4.641, 1.68, 18.876], [-0.425, 1.679, 18.876], [-8.828, 1.695, 18.916]]}, "structure_relaxed_in_r2scan": {"lattice_angstrom": [[0.0, 4.361, 0.0], [-12.589, 0.0, 0.0], [-5.038, -0.424, 35.733]], "species": ["Pd", "Pd", "Pd", "Pd", "Pd", "Pd", "La", "Pd", "Pd", "Pd", "La", "La", "C", "C", "C", "C", "C", "C", "C", "C", "C", "C", "C", "C", "C", "C", "C", "C", "C", "C", "C", "C", "C", "C", "C", "C", "C", "C", "C", "C", "C", "C", "C", "C", "C", "C", "C", "C", "C", "C", "C", "C", "C", "C", "C", "C", "C", "C", "C", "C", "C", "C", "C", "C", "C", "C", "C", "C", "C", "C", "C", "C", "C", "C", "C", "C", "C", "C", "C", "C", "C", "C", "C", "C", "C", "C", "C", "C", "C", "C", "C", "C", "C", "C", "C", "C", "C", "C", "C", "C", "C", "C", "C", "C", "C", "C", "C", "C", "C", "C", "C", "C", "C", "C", "C", "C", "C", "C", "C", "C", "C", "C", "C", "C", "C", "C", "C", "C", "C", "C", "C", "C", "C", "C", "C", "C", "C", "C", "C", "C", "C", "C", "C", "C", "C", "C", "C", "C", "C", "C", "C", "C", "C", "C", "C", "C", "C", "C", "C", "C", "C", "C", "C", "C", "C", "C", "C", "C", "C", "C", "C", "C", "C", "C", "C", "C", "C", "C", "C", "C", "C", "C", "C", "C", "C", "C", "C", "C", "C", "C", "C", "C", "C", "C", "C", "C", "C", "C", "C", "C", "C", "C", "C", "C", "C", "C", "C", "C", "C", "C", "C", "C", "La", "La", "Pd", "Pd", "Pd", "La", "Pd", "Pd", "Pd", "Pd", "Pd", "Pd", "La", "La", "La", "Pd", "Pd", "Pd", "Pd", "Pd", "Pd", "Pd", "Pd", "Pd", "La", "La", "La", "Pd", "Pd", "Pd"], "cartesian_positions_angstrom": [[-10.078, 1.838, -14.907], [-7.977, 4.0, -14.828], [-12.179, 3.998, -14.83], [-5.931, 1.768, -14.742], [-1.635, 1.768, -14.743], [-3.783, 4.034, -14.71], [-10.08, 4.064, -12.78], [-3.782, 1.875, -12.811], [-8.152, 1.871, -12.82], [-12.005, 1.869, -12.822], [-6.012, 3.917, -12.563], [-1.553, 3.917, -12.565], [-8.789, 2.183, -10.6], [-11.356, 2.183, -10.599], [-3.778, 2.186, -10.597], [-7.552, -0.002, -10.481], [-12.594, -0.002, -10.483], [-6.29, 2.182, -10.493], [-5.021, 0.011, -10.412], [-1.268, 2.182, -10.494], [-2.537, 0.011, -10.412], [-10.074, 0.013, -10.417], [-0.01, 2.908, -10.068], [-7.547, 2.908, -10.067], [-10.072, 2.902, -10.122], [-6.296, 0.735, -10.063], [-1.261, 0.735, -10.063], [-5.031, 2.908, -10.068], [-2.525, 2.908, -10.068], [-11.342, 0.736, -10.082], [-8.805, 0.735, -10.082], [-3.779, 0.744, -10.051], [-7.547, 2.91, -8.475], [-10.067, 2.902, -8.497], [0.0, 2.91, -8.476], [-6.294, 0.728, -8.455], [-1.252, 0.727, -8.455], [-11.331, 0.734, -8.473], [-5.032, 2.906, -8.464], [-2.515, 2.908, -8.463], [-8.81, 0.735, -8.474], [-3.774, 0.742, -8.456], [-11.327, 3.636, -7.989], [-7.553, 1.458, -7.972], [-8.809, 3.638, -7.988], [-6.292, 3.635, -7.971], [-1.255, 3.635, -7.971], [0.004, 1.46, -7.97], [-5.035, 1.456, -7.961], [-2.512, 1.456, -7.962], [-10.07, 1.457, -7.982], [-3.774, 3.643, -7.968], [-11.327, 3.638, -6.431], [-7.553, 1.459, -6.42], [-6.295, 3.636, -6.421], [-8.813, 3.636, -6.43], [-1.258, 3.636, -6.42], [-10.072, 1.458, -6.427], [-5.035, 1.459, -6.413], [-2.514, 1.459, -6.415], [0.003, 1.458, -6.42], [-3.775, 3.638, -6.418], [0.002, 0.004, -5.916], [-7.554, 0.004, -5.916], [-11.328, 2.186, -5.914], [-8.814, 2.184, -5.916], [-10.07, 4.365, -5.92], [-6.295, 2.184, -5.908], [-3.775, 2.186, -5.906], [-5.037, 4.364, -5.911], [-2.514, 4.365, -5.909], [-1.256, 2.184, -5.907], [-11.329, 2.184, -4.369], [-7.556, 0.004, -4.371], [-3.777, 2.184, -4.364], [-8.812, 2.184, -4.371], [0.002, 0.005, -4.371], [-6.296, 2.183, -4.365], [-10.071, 0.003, -4.372], [-2.517, 0.004, -4.366], [-5.036, 0.002, -4.367], [-1.257, 2.184, -4.365], [-3.777, 0.729, -3.854], [-5.036, 2.91, -3.853], [-1.258, 0.73, -3.855], [-2.517, 2.911, -3.854], [-11.328, 0.731, -3.856], [0.001, 2.912, -3.855], [-8.814, 0.73, -3.856], [-10.07, 2.91, -3.856], [-6.296, 0.729, -3.855], [-7.555, 2.912, -3.855], [-3.777, 0.727, -2.313], [-5.036, 2.907, -2.313], [-1.259, 0.727, -2.313], [-2.518, 2.907, -2.313], [-11.33, 0.727, -2.313], [0.0, 2.907, -2.313], [-8.812, 0.727, -2.313], [-10.071, 2.907, -2.313], [-6.294, 0.727, -2.313], [-7.553, 2.907, -2.313], [-2.518, 1.454, -1.799], [-3.777, 3.634, -1.799], [0.0, 1.454, -1.799], [-1.259, 3.634, -1.799], [-10.071, 1.454, -1.799], [-11.33, 3.634, -1.799], [-7.553, 1.454, -1.799], [-8.812, 3.634, -1.799], [-5.036, 1.454, -1.799], [-6.294, 3.634, -1.799], [-2.518, 1.454, -0.257], [-3.777, 3.634, -0.257], [0.0, 1.454, -0.257], [-1.259, 3.634, -0.257], [-10.071, 1.454, -0.257], [-11.33, 3.634, -0.257], [-7.553, 1.454, -0.257], [-8.812, 3.634, -0.257], [-5.036, 1.454, -0.257], [-6.294, 3.634, -0.257], [-1.259, 2.18, 0.257], [-2.518, 4.361, 0.257], [-11.33, 2.18, 0.257], [0.0, 4.361, 0.257], [-8.812, 2.18, 0.257], [-10.071, 4.361, 0.257], [-6.294, 2.18, 0.257], [-7.553, 4.361, 0.257], [-3.777, 2.18, 0.257], [-5.036, 4.361, 0.257], [-1.259, 2.18, 1.799], [-2.518, 4.361, 1.799], [-11.33, 2.18, 1.799], [0.0, 4.361, 1.799], [-8.812, 2.18, 1.799], [-10.071, 4.361, 1.799], [-6.294, 2.18, 1.799], [-7.553, 4.361, 1.799], [-3.777, 2.18, 1.799], [-5.036, 4.361, 1.799], [0.0, 2.907, 2.313], [-1.259, 0.727, 2.313], [-10.071, 2.907, 2.313], [-11.33, 0.727, 2.313], [-7.553, 2.907, 2.313], [-8.812, 0.727, 2.313], [-5.036, 2.907, 2.313], [-6.294, 0.727, 2.313], [-2.518, 2.907, 2.313], [-3.777, 0.727, 2.313], [0.002, 2.906, 3.858], [-1.259, 0.727, 3.858], [-10.072, 2.908, 3.855], [-11.331, 0.726, 3.854], [-7.55, 2.909, 3.855], [-8.81, 0.726, 3.853], [-5.031, 2.908, 3.858], [-6.296, 0.727, 3.854], [-2.518, 2.908, 3.861], [-3.776, 0.726, 3.858], [-7.552, 1.455, 4.364], [-6.291, 3.635, 4.364], [-10.072, 1.452, 4.359], [-3.773, 3.636, 4.376], [-12.588, 1.453, 4.367], [-11.329, 3.634, 4.368], [-2.517, 1.452, 4.369], [-5.036, 1.453, 4.363], [-8.811, 3.634, 4.364], [-1.259, 3.634, 4.37], [-7.552, 1.454, 5.912], [-10.071, 1.454, 5.907], [-2.519, 1.454, 5.925], [-8.812, 3.63, 5.916], [-6.294, 3.634, 5.916], [-12.586, 1.452, 5.918], [-5.035, 1.446, 5.914], [-11.33, 3.639, 5.919], [-3.778, 3.632, 5.934], [-1.259, 3.633, 5.929], [-8.813, 2.172, 6.405], [-6.289, 2.181, 6.403], [-11.329, 2.186, 6.402], [-3.782, 2.172, 6.419], [-10.07, 0.004, 6.414], [-7.553, 0.002, 6.412], [-1.255, 2.174, 6.416], [-2.518, 0.008, 6.44], [-5.039, 4.356, 6.423], [-0.0, 4.36, 6.421], [-8.813, 2.165, 7.996], [-3.785, 2.173, 8.023], [-1.252, 2.171, 8.02], [-10.066, 4.361, 8.015], [-6.296, 2.172, 8.012], [-11.328, 2.173, 8.012], [-7.559, -0.002, 8.015], [-2.518, 0.007, 8.064], [-5.042, 4.357, 8.017], [-12.583, -0.006, 8.016], [-2.517, 2.892, 8.362], [-7.571, 2.894, 8.366], [-6.301, 0.725, 8.433], [-10.055, 2.896, 8.367], [-11.326, 0.726, 8.432], [-5.038, 2.904, 8.436], [-8.812, 0.724, 8.538], [0.0, 2.903, 8.436], [-1.234, 0.727, 8.542], [-3.801, 0.728, 8.542], [-6.588, 3.473, 10.511], [-11.05, 3.474, 10.509], [-0.581, 1.173, 10.764], [-4.47, 1.173, 10.761], [-8.818, 1.158, 10.74], [-2.526, 3.35, 10.705], [-8.82, 3.383, 12.63], [-6.678, 1.307, 12.683], [-10.96, 1.306, 12.683], [-4.622, 3.435, 12.768], [-0.429, 3.432, 12.768], [-2.526, 1.239, 12.836], [-2.526, 3.495, 14.823], [-10.891, 3.521, 14.744], [-6.751, 3.521, 14.744], [-4.649, 1.322, 14.806], [-0.404, 1.321, 14.805], [-8.82, 1.334, 14.722], [-4.671, 3.528, 16.837], [-0.382, 3.528, 16.837], [-8.821, 3.531, 16.836], [-2.526, 1.347, 16.837], [-10.874, 1.348, 16.837], [-6.768, 1.349, 16.836], [-2.527, 3.554, 18.847], [-10.89, 3.527, 18.924], [-6.753, 3.528, 18.924], [-4.649, 1.368, 18.873], [-0.404, 1.368, 18.874], [-8.821, 1.359, 18.963]]}}], "notes_on_the_results": {"notes": ["the relaxation of cell 1 stopped before it had settled, so those values aren't a fully relaxed interface's", "the search could add or remove atoms at the chemical potentials given, as if from a reservoir, and the interface energy includes what that gained; had the two crystals been their only source, with pure elements left over, the same cells would give 4.09 J/m², or less if those elements reacted in turn"]}, "run_times": ["structure search with the learned potential PET-MAD, 2 runs (217 to 242 atoms): 1,151 to 1,585 s each on 16 vCPUs (AMD EPYC).", "r²SCAN relaxation in our DFT code (242 atoms): 2,201 s on 16 vCPUs (Intel Xeon).", "r²SCAN single point in our DFT code (242 atoms): 946 s on 16 vCPUs (Intel Xeon)."]}